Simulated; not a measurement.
{"formula": "BaO6H4", "space_group": "P1", "property": "effective masses", "method": {"name": "r²SCAN without spin–orbit coupling or phonons, as the bare bands' conductivity masses, averaged over each edge's carriers at 300 K", "program": "The DFT code and BoltzTraP2 26.3.1", "known_error": "We have no test on bands as narrow as its holes', whose masses depend strongly on the functional, and whose real carriers often hop as small polarons, while in our tests the electrons' masses of 12 semiconductors were 8% off HSE06's."}, "notes": ["A carrier's mass is the harmonic mean over directions.", "The distance to the next band is the least at one k-point, among the states within 0.1 eV of the edge.", "Values are capped at 50 mₑ. A heavier mass is only rough, and the interpolation's noise can make it far too light.", "Coordinates of k are in the reciprocal axes of the conventional cell.", "The remaining notes are on the crystal's structure and ground state.", "The gap in r²SCAN is typically 20 to 30% too narrow, by our tests."], "structure": {"cell": {"a": 6.02, "b": 6.046, "c": 6.521, "alpha": 94.66, "beta": 89.59, "gamma": 99.31}, "sites": [["Ba", "1a", 0, 0, 0], ["Ba", "1a", 0.2749, 0.6041, 0.4462], ["O", "1a", 0.0725, 0.5544, 0.0595], ["O", "1a", 0.2215, 0.2544, 0.707], ["O", "1a", 0.1897, 0.0245, 0.3689], ["O", "1a", 0.3603, 0.1794, 0.2654], ["O", "1a", 0.3915, 0.8157, 0.8564], ["O", "1a", 0.5659, 0.9911, 0.7908], ["O", "1a", 0.6157, 0.6966, 0.1487], ["O", "1a", 0.667, 0.8982, 0.2934], ["O", "1a", 0.699, 0.5645, 0.6032], ["O", "1a", 0.8635, 0.7715, 0.5906], ["O", "1a", 0.9005, 0.4281, 0.1833], ["O", "1a", 1.005, 0.3358, 0.732], ["H", "1a", 0.0433, 0.4589, 0.902], ["H", "1a", 0.1967, 0.1477, 0.5722], ["H", "1a", 0.4725, 0.7571, 0.9741], ["H", "1a", 0.4913, 0.1018, 0.2703], ["H", "1a", 0.6663, 0.9054, 0.7039], ["H", "1a", 0.7767, 0.5249, 0.1799], ["H", "1a", 0.7639, 0.8492, 0.4094], ["H", "1a", 0.7969, 0.4527, 0.6219]], "relaxed_in": "r²SCAN", "starting_structure": "a calculated one from the Materials Project"}, "values": {"electron_mass_mₑ": 1.1, "electron_masses_by_direction_mₑ": {"at 14° from [11−1]": 0.61, "at 10° from [1−10]": 1.3, "at 22° from [111]": 3.0}, "electron_density_of_states_mass_mₑ": 1.3, "effective_density_of_conduction_states_at_300_K_per_cm3": 3.8e+19, "conduction_bottom_at": "zone-boundary point k = (0.5, −0.5, 0)", "distance_to_the_next_conduction_band_eV": 0.79, "hole_mass_mₑ": 17, "hole_masses_by_direction_mₑ": {"at 9° from [111]": 9.7, "at 18° from [11−1]": 19, "at 5° from [1−10]": "over 50"}, "hole_density_of_states_mass_mₑ": 17, "effective_density_of_valence_states_at_300_K_per_cm3": 1.8e+21, "valence_top_at": "zone-boundary point k = (0.5, 0, −0.5)", "distance_to_the_next_valence_band_eV": 0.05}, "ground_state": {"method": "r²SCAN", "program": "dft", "energy_above_hull_meV_per_atom": 218, "magnetic_order": "none"}, "notes_on_the_results": {"notes": ["Holes, whose edge lies at the zone-boundary point k = (0.5, 0, −0.5): 9.65 mₑ at 9° from [111], 18.7 at 18° from [11−1] and 64 at 5° from [1−10], with a harmonic mean of 17.4. Their density-of-states mass, with all bands and valleys, is 17.4 mₑ. At the edge's own wavevector, the next band lies 0.17 eV lower. Among the states within 0.1 eV of the edge, that vertical distance falls to about 0.05 eV.", "The remaining notes are on the crystal's structure and ground state.", "Another structure of this formula, one from the Materials Project in space group C2/c, lies 88 meV per atom below the crystal."]}, "run_times": {"this_property": ["r²SCAN single point with band energies, 5 runs (22 atoms, 48 k-points): from 9 s (bands at 122 k-points) to 29 s (bands at 320 k-points) on 16 vCPUs, summing to 80 s.", "r²SCAN single point with band energies (22 atoms, 48 k-points, bands at 1 k-point): 33 s on 4 vCPUs (Intel Xeon).", "BoltzTraP2, band interpolation and Boltzmann transport (22 atoms, 5 bands, 648 irreducible k-points): 11 s on 4 vCPUs (Intel Xeon).", "Together these used 24 vCPU-minutes."]}}